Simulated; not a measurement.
{"formula": "Fe2Rh6Pd", "space_group": "C2/m", "property": "band gap", "method": {"name": "HSE06, without phonons or spin–orbit coupling", "program": "dft", "known_error": "In our tests HSE06 closed several narrow gaps, of up to 0.3 eV, and an optical one of 0.75 eV. A zero can also be false where the real crystal has a lower symmetry."}, "notes": ["The remaining notes are on the crystal's structure and ground state.", "r²SCAN puts the magnetic metals Cr, Fe and Co too low in energy beside many of their compounds, so one that has been made can seem unstable, most of all where that element is among its competing phases.", "r²SCAN can give a metal moments that are too large, or that the real one lacks, and can choose the wrong order."], "structure": {"cell": {"a": 8.417, "b": 3.805, "c": 8.034, "beta": 107.66}, "sites": [["Fe", "4i", 0.3311, 0, 0.7774], ["Rh", "4i", 0.0006, 0, 0.3342], ["Rh", "4i", 0.3321, 0, 0.4453], ["Rh", "4i", 0.3346, 0, 0.1161], ["Pd", "2a", 0, 0, 0]], "relaxed_in": "r²SCAN", "starting_structure": "a calculated one from the Alexandria database"}, "values": {"band_gap_eV": 0.0}, "ground_state": {"method": "r²SCAN", "program": "dft", "energy_above_hull_meV_per_atom": 67, "band_gap_eV": 0.0, "magnetic_order": "antiferromagnetic"}, "run_times": {"this_property": ["HSE06 single point with band energies (9 atoms, 144 k-points, bands at 12 k-points, spin-polarised): 1.9 min on 16 vCPUs (Intel Xeon).", "HSE06 single point (9 atoms, 144 k-points, spin-polarised): 1.7 min on 16 vCPUs (Intel Xeon).", "Together these used 57 vCPU-minutes."]}}